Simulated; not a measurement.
{"formula": "Cd2P3Cl", "space_group": "C2/c", "property": "spontaneous polarisation and its reversal", "method": {"name": "the symmetry of the structure as r²SCAN relaxed it, within 0.03 Å", "program": "dft", "known_error": "A shallow polar well can be lost in this method, as that of SbSI, a real ferroelectric, was in our tests."}, "notes": ["The remaining notes are on the crystal's structure and ground state.", "The gap in r²SCAN is typically 20 to 30% too narrow, by our tests."], "values": {"spontaneous_polarisation_μC_per_cm2": 0}, "structure": {"cell": {"a": 8.027, "b": 9.055, "c": 7.6, "beta": 100.57}, "sites": [["Cd", "8f", 0.2433, 0.1513, 0.2867], ["P", "4e", 0, 0.8038, 0.25], ["P", "8f", 0.1159, 0.0463, 0.9653], ["Cl", "4e", 0, 0.3634, 0.25]], "relaxed_in": "r²SCAN", "starting_structure": "a measured one from the Crystallography Open Database"}, "ground_state": {"method": "r²SCAN", "program": "dft", "energy_above_hull_meV_per_atom": 2, "magnetic_order": "none"}, "notes_on_the_results": {"notes": ["The polar starting structure relaxes into one that isn't polar, and so has nothing to reverse.", "The remaining notes are on the crystal's structure and ground state.", "The crystal's relaxation began in space group Cc with 12 atoms in the primitive cell, and ended within 0.03 Å of the higher symmetry of space group C2/c."]}}